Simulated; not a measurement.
{"series": "on bare Cu(111): MH₄ dissociates at its bond to H", "what_changes": "the central atom M", "about": "These values are gathered from the members' own records, and the series may have further members that aren't given here. A pair of members is compared in the methods that have both. The methods disagree on it if two put it in opposite orders, each by more than any stated margin, and it's otherwise too close to tell if one is within that margin. Signs are counted likewise. A percentage is null where the mean size is within the margin. Agreement between methods doesn't show that they're right.", "quantities": [{"quantity": "the largest rise on the whole way from the reactants to the products, any desorption included, in eV", "methods_and_checks": ["Plane-wave PAW DFT on slabs in the DFT code, with no zero-point terms. A learned potential proposed the structures, r²SCAN+rVV10 converged them, and any other method is a single point on those. This sort of step missed our check against measurements. Against 10 barriers from the gas to the dissociation of H₂, CH₄ and NH₃ on elemental metals, derived from experiments, r²SCAN+rVV10 was off by 0.34 eV on average (55% of their mean size), and too low in 9. Of 24 differences over 0.3 eV between those cases, r²SCAN+rVV10 had the right sign in 24, and was off by 0.26 eV (35%) on average. Most of the references are for a rigid face, where ours relaxes. That of H₂ on Ru is on the way in from the gas, where ours is a later saddle. No precursor was checked. RPBE has no dispersion term, so can put a state that dispersion binds, as it does a large adsorbed molecule, far too high. The methods' agreement is therefore also counted without it."], "members": [{"member": "Ge", "note": "No saddle was found.", "r²SCAN+rVV10": 0.0}, {"member": "Si", "r²SCAN+rVV10": 0.01, "rev-vdW-DF2": 0.02, "RPBE": 0.47}]}, {"quantity": "the adsorption energy, in eV", "methods_and_checks": ["Plane-wave PAW DFT on slabs in the DFT code, with no zero-point terms. A learned potential proposed the structures, r²SCAN+rVV10 converged them, and any other method is a single point on those. This sort of step missed our check against measurements. Against 10 barriers from the gas to the dissociation of H₂, CH₄ and NH₃ on elemental metals, derived from experiments, r²SCAN+rVV10 was off by 0.34 eV on average (55% of their mean size), and too low in 9. Of 24 differences over 0.3 eV between those cases, r²SCAN+rVV10 had the right sign in 24, and was off by 0.26 eV (35%) on average. Most of the references are for a rigid face, where ours relaxes. That of H₂ on Ru is on the way in from the gas, where ours is a later saddle. No precursor was checked. RPBE has no dispersion term, so can put a state that dispersion binds, as it does a large adsorbed molecule, far too high. The methods' agreement is therefore also counted without it."], "members": [{"member": "Ge", "r²SCAN+rVV10": -0.4, "rev-vdW-DF2": -0.21, "RPBE": 0.4}, {"member": "Si", "r²SCAN+rVV10": -0.6, "rev-vdW-DF2": -0.21, "RPBE": 0.44}], "agreement": {"margin": 0.03, "all methods but RPBE": {"on_each_member's_sign": {"agree": 2, "disagree": 0}, "on_each_pair's_order": {"agree": 0, "disagree": 0, "too_close_to_tell": 1}}, "all methods": {"on_each_member's_sign": {"agree": 0, "disagree": 2}, "on_each_pair's_order": {"agree": 0, "disagree": 1}}, "rev-vdW-DF2 against r²SCAN+rVV10": {"on_each_member's_sign": {"agree": 2, "disagree": 0}, "on_each_pair's_order": {"agree": 0, "disagree": 0, "too_close_to_tell": 1}, "mean_difference": 0.29, "mean_absolute_difference_as_percent_of_the_mean_size": 58.0, "mean_absolute_difference_in_changes_between_members_as_percent_of_their_mean_size": 100.0}, "RPBE against r²SCAN+rVV10": {"on_each_member's_sign": {"agree": 0, "disagree": 2}, "on_each_pair's_order": {"agree": 0, "disagree": 1}, "mean_difference": 0.92, "mean_absolute_difference_as_percent_of_the_mean_size": 184.0, "mean_absolute_difference_in_changes_between_members_as_percent_of_their_mean_size": 120.0}}}, {"quantity": "the reaction energy, in eV", "methods_and_checks": ["Plane-wave PAW DFT on slabs in the DFT code, with no zero-point terms. A learned potential proposed the structures, r²SCAN+rVV10 converged them, and any other method is a single point on those. This sort of step missed our check against measurements. Against 10 barriers from the gas to the dissociation of H₂, CH₄ and NH₃ on elemental metals, derived from experiments, r²SCAN+rVV10 was off by 0.34 eV on average (55% of their mean size), and too low in 9. Of 24 differences over 0.3 eV between those cases, r²SCAN+rVV10 had the right sign in 24, and was off by 0.26 eV (35%) on average. Most of the references are for a rigid face, where ours relaxes. That of H₂ on Ru is on the way in from the gas, where ours is a later saddle. No precursor was checked. RPBE has no dispersion term, so can put a state that dispersion binds, as it does a large adsorbed molecule, far too high. The methods' agreement is therefore also counted without it."], "members": [{"member": "Ge", "r²SCAN+rVV10": -1.18, "rev-vdW-DF2": -0.77, "RPBE": -0.07}, {"member": "Si", "r²SCAN+rVV10": -1.11, "rev-vdW-DF2": -0.68, "RPBE": -0.04}], "agreement": {"margin": 0.03, "all methods but RPBE": {"on_each_member's_sign": {"agree": 2, "disagree": 0}, "on_each_pair's_order": {"agree": 1, "disagree": 0}}, "all methods": {"on_each_member's_sign": {"agree": 2, "disagree": 0}, "on_each_pair's_order": {"agree": 0, "disagree": 0, "too_close_to_tell": 1}}, "rev-vdW-DF2 against r²SCAN+rVV10": {"on_each_member's_sign": {"agree": 2, "disagree": 0}, "on_each_pair's_order": {"agree": 1, "disagree": 0}, "mean_difference": 0.42, "mean_absolute_difference_as_percent_of_the_mean_size": 36.7, "mean_absolute_difference_in_changes_between_members_as_percent_of_their_mean_size": 28.6}, "RPBE against r²SCAN+rVV10": {"on_each_member's_sign": {"agree": 2, "disagree": 0}, "on_each_pair's_order": {"agree": 0, "disagree": 0, "too_close_to_tell": 1}, "mean_difference": 1.09, "mean_absolute_difference_as_percent_of_the_mean_size": 95.2, "mean_absolute_difference_in_changes_between_members_as_percent_of_their_mean_size": 57.1}}}]}